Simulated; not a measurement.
{"formula": "Y6CoSn2", "space_group": "Imm2", "property": "Mössbauer parameters", "of": {"nucleus": "119Sn"}, "method": {"name": "r²SCAN", "program": "dft", "known_error": "In our tests its isomer shifts missed 27 measured ones by 0.12 mm/s on average, and its splittings were typically a quarter off, and too large for tin(II)."}, "notes": ["The parameters are for atoms at rest. Velocities are for the γ ray of 23.87 keV. The splitting has the sign of eQVzz, for the excited level's tabulated quadrupole moment Q of −132 mb (Stone, IAEA, INDC(NDS)-0833, 2021).", "The hyperfine field rests on the calculated magnetic order, leaves out its orbital and dipolar parts, and isn't given as a value. At Sb in Pd₂MnSb it was 15% too large (Phys. Rev. C 13, OSTI 7362589).", "The isomer shift is against CaSnO₃ or SnO₂, from the density at the nucleus by a straight line that is fitted to the measured shifts of 27 sites. How well it ranks similar crystals hasn't been tested.", "Spin–orbit coupling is left out, which can move the gradients at and beside Sn. In our tests it moved some heavy elements' by next to nothing, and Bi's in Bi₂Se₃ by over half.", "The gradients are those of the magnetic state, whose order, uneven filling of the orbitals or slight distortion can give a site a gradient or an asymmetry that the structure's symmetry forbids.", "The remaining notes are on the crystal's structure and ground state.", "r²SCAN puts the magnetic metals Cr, Fe and Co too low in energy beside many of their compounds, so one that has been made can seem unstable, most of all where that element is among its competing phases.", "r²SCAN can give a metal moments that are too large, or that the real one lacks, and can choose the wrong order."], "caution": "The crystal's structure or ground state is in some doubt; see the notes after the results.", "structure": {"cell": {"a": 8.45, "b": 14.17, "c": 8.281}, "sites": [["Y", "2a", 0, 0, 0], ["Y", "2b", 0, 0.5, 0.4481], ["Y", "4c", 0.2346, 0, 0.6258], ["Y", "4d", 0, 0.2003, 0.5607], ["Y", "4d", 0, 0.2992, 0.0984], ["Y", "8e", 0.227, 0.3812, 0.7579], ["Co", "2a", 0, 0, 0.3662], ["Co", "2b", 0, 0.5, 0.9402], ["Sn", "8e", 0.2407, 0.1679, 0.8804]], "relaxed_in": "r²SCAN", "starting_structure": "a calculated one from the Alexandria database"}, "values": {"sites": {"Sn": {"isomer_shift_mm_per_s": 1.77, "quadrupole_splitting_mm_per_s": -0.44, "Vzz_1e21_V_per_m2": 5.25, "asymmetry": 0.13, "Vzz_axis": "at 80° to its shortest bond (to Y)", "contact_hyperfine_field_T": null}}}, "ground_state": {"method": "r²SCAN", "program": "dft", "energy_above_hull_meV_per_atom": 52, "magnetic_order": "ferrimagnetic"}, "notes_on_the_results": {"notes": ["At Sn the calculation gives a contact hyperfine field of −1.1 T, counted as positive along the crystal's net spin moment.", "By Löwdin's projections, Sn's valence shell holds 1.37 s and 3.37 p electrons, of which the p orbital along the axis of Vzz holds 1.08 electrons, and the two across it 1.15 each on average. These counts move charge from anions to cations, so they compare only between sites with like neighbours, and to about 0.03 electron. In our tests an imbalance of under 0.2 electron followed the gradient poorly. In a few test crystals an s electron was worth about +3.6 mm/s of shift, and a p electron −0.4.", "The remaining notes are on the crystal's structure and ground state.", "The crystal's relaxation began in space group P-62m with 9 atoms in the primitive cell, and didn't keep that symmetry.", "A non-collinear magnetic order, of which none was calculated, is likely to be lower.", "Against the structure on which the magnetic orders were first compared, the lowest one's relaxation shifts atoms by up to 0.48 Å."]}, "run_times": {"this_property": ["r²SCAN single point with electric field gradients, 2 runs (18 atoms, spin-polarised): 2.5 min (180 k-points) and 4.4 min (432 k-points) on 16 vCPUs (AMD EPYC).", "r²SCAN single point (18 atoms, 216 k-points, spin-polarised): 2.9 min on 16 vCPUs (AMD EPYC).", "Together these used 2.6 vCPU-hours."]}}